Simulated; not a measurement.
{"formula": "GaCrTaO6", "space_group": "P4_2nm", "property": "surface energy and band edges", "of": {"face": "(1 0 0)", "termination": "3 O, with GaCrTa at 0.91 Å beneath it as cut"}, "method": {"name": "r²SCAN on a slab, with HSE06 for the band edges that are marked so", "program": "dft", "known_error": "Magnets with a gap are untested, and on ten faces of other crystals ionisation energies were on average 0.8 eV too low in r²SCAN and 0.4 eV off in HSE06, and up to 1.7 and 1.1 too low."}, "notes": ["The slab was started in the crystal's magnetic order, and no other was tried at the face.", "The band edges given are the crystal's own.", "The surface stress is rough: in our test on one face of a metal, it went from 0.8 to 1.9 N/m with the mesh and the thickness.", "The moments are sizes, for each element's outermost atoms, however deep those lie. Each is within a sphere whose radius is about 0.4 of its atom's shortest bond, so a change in that bond at the face changes the value by that alone.", "The cut breaks 4.9 Cr–O (1.89 Å), 4.9 Ga–O (1.96 Å) and 4.9 Ta–O (1.98 Å) bonds per nm², for the two new faces together.", "The slab's atoms weren't shaken in DFT, so any distortion that orders the orbitals at the face may have been missed. In our tests with a U on six faces whose ions have a choice of orbitals, shaking lowered two surface energies, by 12 and 23%.", "The slab is bare and stoichiometric. A learned potential (PET-OMat) chose its cut and starting positions, from which r²SCAN relaxed it, with its middle held. A reconstruction may have been missed.", "The values leave out spin–orbit coupling.", "The remaining notes are on the crystal's structure and ground state.", "r²SCAN can choose the wrong magnetic order, or give one to a crystal that really has none."], "caution": "Some of these results are doubtful; see the notes after them.", "values": {"surface_energy_J_per_m2": 1.02, "ionisation_energy_eV": 6.77, "electron_affinity_eV": 6.55, "ionisation_energy_hse06_eV": 7.5, "electron_affinity_hse06_eV": 5.67, "work_function_eV": 6.63, "gap_at_face_eV": 0.0, "tensile_surface_stress_averaged_over_directions_N_per_m": -1.0, "outer_atoms_move_out_from_slab_middle_A": {"O": {"least": 0.04, "greatest": 0.46}}, "moment_within_spheres_of_topmost_atoms_μB": {"Cr": 0.82}, "their_moment_within_spheres_in_the_crystal_μB": {"Cr": 1.72}}, "structure": {"cell": {"a": 4.56, "c": 8.967}, "sites": [["Ga", "2a", 0, 0, 0], ["Cr", "2a", 0, 0, 0.3316], ["Ta", "2a", 0, 0, 0.6625], ["O", "4c", 0.1936, 0.1936, 0.1708], ["O", "4c", 0.1968, 0.1968, 0.4968], ["O", "4c", 0.2063, 0.2063, 0.8316]], "relaxed_in": "r²SCAN", "starting_structure": "a calculated one from the Alexandria database", "slab": {"atoms": 90, "thickness_A": 22.8, "surface_cell": {"a": 4.56, "b": 8.97, "gamma": 90.0}}}, "ground_state": {"method": "r²SCAN", "program": "dft", "energy_above_hull_meV_per_atom": 62, "magnetic_order": "ferromagnetic"}, "notes_on_the_results": {"notes": ["Relaxing moves O atoms by up to 1.1 Å, so the values are of a face that has rearranged, and may no longer end as it was cut.", "The slab has no gap. That may be because its faces have states of their own, but also because its d or f electrons have filled other orbitals than in the crystal, so all its values are doubtful.", "HSE06 was run on a mesh that is coarse for a slab with no gap, so its band edges are less sure.", "In r²SCAN+U (U = 1 eV on Cr) the crystal has a gap of 0.46 eV. Here it's relaxed and cut without the U, which our slabs keep only for closed shells, or for magnets with a clear gap. The slab's d or f electrons may still have settled in other orbitals than the crystal's, which isn't checked directly.", "The remaining notes are on the crystal's structure and ground state.", "Without a U, the gap in r²SCAN of a compound with moments on an open d shell can be several times too narrow."]}, "run_times": {"this_property": ["The learned potential PET-OMat, first guess at the structure, which DFT may not use (18 atoms): 9 s on 4 vCPUs (AMD EPYC).", "The learned potential PET-OMat, screening and relaxations of candidate slabs, 4 runs: from 68 s (at most 96 atoms, 1 face) to 5.7 min (at most 96 atoms, 11 faces) on 16 vCPUs (AMD EPYC), summing to 12 min.", "r²SCAN relaxation in a fixed cell, 8 runs (spin-polarised, cell with vacuum): from 2.0 min (54 atoms, 15 k-points, 7 steps) to 25 min (90 atoms, 40 k-points, 10 steps) on 16 vCPUs (Intel Xeon), summing to 77 min.", "r²SCAN single point, 13 runs (spin-polarised): from 52 s (18 atoms, 1,260 k-points) to 18 min (90 atoms, 72 k-points, cell with vacuum) on 16 vCPUs, summing to 77 min.", "r²SCAN single point, 2 runs (18 atoms, spin-polarised): 96 s (189 k-points) and 2.0 min (220 k-points) on 4 vCPUs (Intel Xeon).", "r²SCAN single point with band energies (108 atoms, 20 k-points, bands at 16 k-points, spin-polarised, cell with vacuum): 7.5 min on 16 vCPUs (Intel Xeon).", "r²SCAN single point with band energies, 2 runs (18 atoms, bands at 1 k-point, spin-polarised): 25 s (75 k-points) and 36 s (128 k-points) on 4 vCPUs (Intel Xeon).", "HSE06 single point with band energies (18 atoms, 75 k-points, bands at 1 k-point, spin-polarised): 72 s on 16 vCPUs (Intel Xeon).", "HSE06 single point, 3 runs (spin-polarised, cell with vacuum): from 11 min (72 atoms, 6 k-points) to 16 min (54 atoms, 15 k-points) on 16 vCPUs (Intel Xeon), summing to 42 min.", "Together these used 58 vCPU-hours.", "These runs were for 3 cuts of its faces together."]}}